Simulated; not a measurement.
{"material": "ZrO2 with Ti on 25% of the cation sites, stress-free", "series": ["ZrO2 with n Ti on cation sites, in a cell of 32 formula units, stress-free: the number n changes", "Fluorite oxides with 8 Ti on cation sites, in a cell of 32 formula units, stress-free: the host changes", "ZrO2 with 8 X on cation sites, in a cell of 32 formula units, stress-free: the element X changes"], "method": "Plane-wave PAW DFT in our DFT code, with static nuclei, in a neutral periodic cell of 32 formula units, Zr24Ti8O64. Structures were searched with the learned potential PET-MAD, which also proposed the steps, and relaxed on r²SCAN+rVV10's forces at the k-point (¼, ¼, ¼). Values in r²SCAN, PBEsol and LDA are each relaxed again in that functional, on its own lattice, and HSE06's are single points on the r²SCAN+rVV10 structures. Energies, gaps and charges are taken on four k-points that include Γ, after a search for lower electronic states, which also tries spin in the main method, and in the others if the gap is narrow. A gap is between the last filled and the first empty level there, a defect's included. The smooth cutoff is centred at 570 eV, or 510 eV in HSE06. The cell's edges are free and its angles held, but for the monoclinic phase's own. The polar phase's long axis is a, its polar and spacer layers alternate along b, and its polar axis is c. Space groups are those of the pure oxides. Each phase was tested for a plateau by relaxing its atoms further, towards 0.001 eV/Å, and then its cell if they moved, and any fall of over 0.5 meV per formula unit was kept. The cations are in one fixed quasi-random arrangement. Coordinations are Hoppe's effective ones, with their weighted bond lengths. The search for the tetragonal phase leans against forms in which Hf and Zr lose their eighth bond, and of two searches for a sevenfold phase, one that keeps it whole is preferred to one that half collapses. Two cells' levels are lined up by the mean electrostatic potential at their O atoms. There is no vibrational, surface or interface energy.", "known_errors": ["The checks against measurements give mean differences, for r²SCAN+rVV10 unless another method is named. Our marks were set beforehand. A value's is in brackets, and changes between compositions or stresses have to be within 50% of their size, with 80% going the right way.", "The polar phase's lattice constants, against measured ones of HfO2 with Ce, Y or Zr and of ZrO2: 0.6% off on 16 values (mark 1%). This met our marks.", "The HSE06 gap, against a film of Hf0.5Zr0.5O2: 6% too high on 1 value (mark 10%). This met our marks.", "The tetragonal phase's energy over the monoclinic's at 0 K, against the heats of that change in hot HfO2 and ZrO2: 28% too high on 2 values (mark 30%); the change is 98% off. This missed our marks.", "Whether the dopants with which one lab found a high remanent polarisation (Y, La, Sr, Ba, Nd, Sm and Er) favour polar over monoclinic HfO2, at 6.25%, more than those with a low one (Al, Ga, In, Mg, Co and Ni): 42 of 42 pairs go the right way. This met our marks. The order within either group wasn't tested.", "Which way HfO2's phases move with more Y, Sr, Ba, Mg or Ce, against experiment: 5 of 6 go the right way. This met our marks. The wrong one is Mg's.", "Other dopants weren't checked, nor the effects of vacancies or strain.", "VASP's r²SCAN+rVV10 differs by 6% on 23 energies (of 36 meV per formula unit on average).", "In undoped crystals, on 33 energies (of 47 meV per formula unit on average), the differences from the RPA are 6% for r²SCAN+rVV10, 33% for r²SCAN, 13% for PBEsol, 35% for LDA and 50% for HSE06.", "A doped cell's stress-free phases are searched twice, the second time harder. So a lower form may remain.", "Another quasi-random arrangement of the dopants changed 84 energies between phases by 24% on average, and 28 meV per formula unit at most."], "energy_over_the_polar_phase_meV_per_formula_unit": {"monoclinic (P2₁/c)": {"r²SCAN+rVV10": -51.1, "r²SCAN": -55.1, "PBEsol": -70.7, "LDA": -59.1, "HSE06": -64.4, "methods_agree_on_the_sign": "yes"}, "antipolar orthorhombic (Pbca)": {"r²SCAN+rVV10": -2.1, "r²SCAN": 17.1, "PBEsol": -2.2, "LDA": -7.3, "HSE06": 26.7, "methods_agree_on_the_sign": "no"}}, "lowest_of_these": {"r²SCAN+rVV10": "monoclinic", "r²SCAN": "monoclinic", "PBEsol": "monoclinic", "LDA": "monoclinic", "HSE06": "monoclinic"}, "r²SCAN+rVV10_over_the_polar_phase_in_two_other_quasi_random_arrangements_searched_once_meV_per_formula_unit": [{"monoclinic": -46.5, "antipolar": 0.6, "tetragonal": -13.0, "Pbcn": 24.1}, {"monoclinic": -43.2, "antipolar": 2.3, "tetragonal": -25.6}], "changes": {"from": "ZrO2, stress-free", "the monoclinic (P2₁/c) phase's energy over the polar phase's, in meV per formula unit": {"r²SCAN+rVV10": -16.9, "r²SCAN": -4.7, "PBEsol": -18.0, "LDA": -19.6, "HSE06": -1.7, "methods_agree_on_the_sign": "too close to tell"}, "the antipolar orthorhombic (Pbca) phase's energy over the polar phase's, in meV per formula unit": {"r²SCAN+rVV10": 11.7, "r²SCAN": 27.1, "PBEsol": 9.0, "LDA": 5.9, "HSE06": 34.1, "methods_agree_on_the_sign": "yes"}, "the polar phase's gap, in eV": {"r²SCAN+rVV10": -1.08, "r²SCAN": -0.91, "PBEsol": -1.13, "LDA": -1.19, "HSE06": -0.97, "methods_agree_on_the_sign": "yes"}, "the polar phase's last filled and first empty levels, in eV": {"HSE06": [0.02, -0.94]}}, "phases": {"polar orthorhombic (Pca2₁)": {"search": "PET-MAD relaxed 51 starts, of which 51 kept this phase, and r²SCAN+rVV10 refined 2.", "r²SCAN+rVV10": {"a_b_c_A": [5.311, 4.979, 5.035], "volume_per_cation_site_A3": 33.28, "by_element": {"Ti": {"coordination": 5.3, "bond_A": 1.963, "bader_charge_e": 2.35}, "Zr": {"coordination": 6.3, "bond_A": 2.123, "bader_charge_e": 2.69}, "O": {"coordination": 3.0, "bond_A": 2.076, "bader_charge_e": -1.3}}, "mean_anion_shifts_from_fluorite_A": {"tetragonal_along_a": 0.419, "polar_along_c": 0.191, "antipolar_along_c": 0.262}, "rms_shift_from_the_pure_phase_A": 0.2}, "r²SCAN": {"a_b_c_A": [5.406, 4.983, 5.062]}, "PBEsol": {"a_b_c_A": [5.22, 4.964, 5.007]}, "LDA": {"a_b_c_A": [5.155, 4.927, 4.963]}, "gap_eV": {"r²SCAN+rVV10": 3.32, "r²SCAN": 3.49, "PBEsol": 2.74, "LDA": 2.71, "HSE06": 4.55}}, "monoclinic (P2₁/c)": {"search": "PET-MAD relaxed 51 starts, of which 51 kept this phase, and r²SCAN+rVV10 refined 2.", "r²SCAN+rVV10": {"a_b_c_A": [5.265, 5.053, 5.138], "angles_deg": [90.0, 90.0, 99.2], "volume_per_cation_site_A3": 33.74, "by_element": {"Ti": {"coordination": 5.8, "bond_A": 1.999, "bader_charge_e": 2.35}, "Zr": {"coordination": 6.7, "bond_A": 2.13, "bader_charge_e": 2.68}, "O": {"coordination": 3.3, "bond_A": 2.097, "bader_charge_e": -1.3}}}, "r²SCAN": {"a_b_c_A": [5.306, 5.078, 5.131], "angles_deg": [90.0, 90.0, 99.2]}, "PBEsol": {"a_b_c_A": [5.25, 5.046, 5.134], "angles_deg": [90.0, 90.0, 99.6]}, "LDA": {"a_b_c_A": [5.189, 5.0, 5.102], "angles_deg": [90.0, 90.0, 99.6]}, "gap_eV": {"r²SCAN+rVV10": 3.16, "r²SCAN": 3.2, "PBEsol": 2.77, "LDA": 2.76, "HSE06": 4.37}, "last_filled_and_first_empty_levels'_shifts_from_the_polar_phase_eV": {"HSE06": [0.13, -0.05]}}, "antipolar orthorhombic (Pbca)": {"search": "PET-MAD relaxed 51 starts, of which 51 kept this phase, and r²SCAN+rVV10 refined 2.", "r²SCAN+rVV10": {"a_b_c_A": [5.187, 4.946, 5.015], "volume_per_cation_site_A3": 32.17, "by_element": {"Ti": {"coordination": 6.4, "bond_A": 2.037, "bader_charge_e": 2.35}, "Zr": {"coordination": 6.8, "bond_A": 2.138, "bader_charge_e": 2.69}, "O": {"coordination": 3.4, "bond_A": 2.105, "bader_charge_e": -1.3}}}, "r²SCAN": {"a_b_c_A": [5.198, 4.959, 5.031]}, "PBEsol": {"a_b_c_A": [5.177, 4.937, 5.004]}, "LDA": {"a_b_c_A": [5.137, 4.901, 4.96]}, "gap_eV": {"r²SCAN+rVV10": 3.0, "r²SCAN": 2.99, "PBEsol": 2.6, "LDA": 2.61, "HSE06": 4.22}, "last_filled_and_first_empty_levels'_shifts_from_the_polar_phase_eV": {"HSE06": [0.02, -0.32]}}, "tetragonal (P4₂/nmc)": {"search": "PET-MAD relaxed 27 starts, of which 0 kept this phase, and r²SCAN+rVV10 refined 2.", "not_found": "In r²SCAN+rVV10 it relaxed to a structure nearer to the polar phase. It ended 0.34 Å rms from the pure polar phase, with 6 atoms over 0.7 Å from its sites, and 47% of the way to the tetragonal phase. That end lies at -27.2 meV per formula unit from the polar phase."}, "non-polar orthorhombic (Pbcn)": {"search": "PET-MAD relaxed 51 starts, of which 50 kept this phase, and r²SCAN+rVV10 refined 2.", "not_found": "In r²SCAN+rVV10 it relaxed to a structure nearer to the polar phase. It ended 0.23 Å rms from the pure polar phase, with 0 atoms over 0.7 Å from its sites, and 34% of the way to the Pbcn phase. That end lies at -17.5 meV per formula unit from the polar phase."}}, "r²SCAN+rVV10_structure_of_the_polar_phase": {"cell_A": [[10.621, 0.0, 0.0], [0.0, 9.957, 0.0], [0.0, 0.0, 10.07]], "fractional_positions": {"Ti": "0.0222 0.0001 0.0000; 0.2256 0.5037 0.2597; 0.4825 0.2662 0.2635; 0.5305 0.5028 0.5125; 0.4730 0.7502 0.7476; 0.7254 0.4970 0.2539; 0.7350 0.5121 0.7487; 0.7749 0.7458 0.0083", "Zr": "0.0111 0.0075 0.4978; 0.9861 0.2402 0.2468; 0.9824 0.2401 0.7523; 0.0208 0.5051 0.0021; 0.0109 0.5041 0.4983; 0.9905 0.7441 0.2435; 0.9826 0.7432 0.7472; 0.2406 0.0128 0.2504; 0.2337 0.0045 0.7529; 0.2706 0.2494 0.0082; 0.2636 0.2443 0.5034; 0.2346 0.5065 0.7458; 0.2681 0.7401 0.9957; 0.2629 0.7383 0.4920; 0.5098 0.0066 0.0109; 0.5134 0.0097 0.4923; 0.4854 0.2383 0.7515; 0.5210 0.5162 0.9833; 0.4855 0.7402 0.2492; 0.7372 0.0081 0.2437; 0.7324 0.9966 0.7542; 0.7631 0.2451 0.9946; 0.7612 0.2441 0.5010; 0.7632 0.7372 0.4885", "O": "0.1460 0.1466 0.1284; 0.1103 0.1437 0.3762; 0.1383 0.1420 0.6273; 0.1000 0.1321 0.8801; 0.0697 0.4098 0.1800; 0.1840 0.4097 0.4226; 0.0690 0.4037 0.6728; 0.1834 0.4043 0.9210; 0.1572 0.6355 0.1311; 0.1030 0.6389 0.3749; 0.1416 0.6401 0.6233; 0.1078 0.6432 0.8757; 0.0721 0.9098 0.1621; 0.1754 0.9029 0.4143; 0.0688 0.9052 0.6688; 0.1769 0.9057 0.9251; 0.4032 0.1348 0.1365; 0.3618 0.1174 0.3794; 0.3881 0.1017 0.6295; 0.3552 0.1098 0.8838; 0.3188 0.3651 0.1864; 0.4387 0.3584 0.4254; 0.3213 0.3420 0.6750; 0.4334 0.3474 0.9223; 0.4094 0.6271 0.1040; 0.3416 0.6164 0.3469; 0.4065 0.6099 0.6053; 0.3582 0.6106 0.8622; 0.3305 0.8656 0.1525; 0.4216 0.8494 0.4151; 0.3154 0.8360 0.6734; 0.4317 0.8478 0.9045; 0.6505 0.1344 0.1159; 0.6049 0.1530 0.3664; 0.6372 0.1310 0.6237; 0.6037 0.1294 0.8746; 0.5679 0.3976 0.1745; 0.6828 0.4081 0.4130; 0.5719 0.3964 0.6596; 0.6811 0.4069 0.9054; 0.6620 0.6303 0.1110; 0.6019 0.6335 0.3722; 0.6608 0.6112 0.6077; 0.5951 0.6370 0.8400; 0.5718 0.9045 0.1761; 0.6755 0.9071 0.4200; 0.5656 0.8828 0.6679; 0.6852 0.8871 0.9314; 0.8993 0.1092 0.1137; 0.8585 0.1098 0.3704; 0.8863 0.1134 0.6209; 0.8490 0.1162 0.8658; 0.8165 0.3607 0.1745; 0.9304 0.3382 0.4262; 0.8155 0.3600 0.6743; 0.9316 0.3460 0.9267; 0.9087 0.6309 0.1012; 0.8508 0.6021 0.3520; 0.8956 0.6156 0.6139; 0.8429 0.6214 0.8628; 0.8189 0.8426 0.1667; 0.9261 0.8443 0.4151; 0.8196 0.8457 0.6638; 0.9327 0.8617 0.9233"}}, "run_times": ["one phase's search with PET-MAD, and its r²SCAN+rVV10 relaxations in our DFT code, 20 runs (96 atoms): 137 to 1,413 s each on 8 vCPUs (AMD EPYC, Intel Xeon).", "tighter r²SCAN+rVV10 relaxations of the phases in our DFT code, 12 runs (96 atoms): 41 to 221 s each on 8 vCPUs (AMD EPYC, Intel Xeon).", "r²SCAN+rVV10 single points in our DFT code, with a search for lower electronic states and Bader charges (96 atoms): 577 s on 16 vCPUs (AMD EPYC).", "the phases, bands and saddle relaxed again in r²SCAN, in our DFT code, with steps from PET-MAD (96 atoms): 1,097 s on 8 vCPUs (Intel Xeon).", "tighter r²SCAN relaxations of the phases in our DFT code (96 atoms): 147 s on 8 vCPUs (Intel Xeon).", "r²SCAN single points in our DFT code, with a search for lower electronic states (96 atoms): 177 s on 16 vCPUs (AMD EPYC).", "the phases, bands and saddle relaxed again in PBEsol, in our DFT code, with steps from PET-MAD (96 atoms): 903 s on 8 vCPUs (Intel Xeon).", "tighter PBEsol relaxations of the phases in our DFT code (96 atoms): 280 s on 8 vCPUs (Intel Xeon).", "PBEsol single points in our DFT code, with a search for lower electronic states (96 atoms): 43 s on 16 vCPUs (AMD EPYC).", "the phases, bands and saddle relaxed again in LDA, in our DFT code, with steps from PET-MAD (96 atoms): 1,393 s on 8 vCPUs (AMD EPYC).", "tighter LDA relaxations of the phases in our DFT code (96 atoms): 279 s on 8 vCPUs (Intel Xeon).", "LDA single points in our DFT code, with a search for lower electronic states (96 atoms): 32 s on 16 vCPUs (AMD EPYC 9R45).", "HSE06 single points in our DFT code, with a search for lower electronic states (96 atoms): 2,308 s on 16 vCPUs (Intel Xeon 6975P-C).", "r²SCAN+rVV10 single points in our DFT code, with a search for lower electronic states, 3 runs (96 atoms): 122 to 192 s each on 16 vCPUs (AMD EPYC, Intel Xeon, Intel Xeon 6975P-C).", "HSE06 single points in our DFT code, with a search for lower electronic states, 2 runs (96 atoms): 26 to 73 s each on one H100."]}